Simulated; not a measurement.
{"formula": "ScMn4Si2", "space_group": "P4_2/mnm", "property": "plasma frequency and Fermi velocity", "method": {"name": "r²SCAN", "program": "The DFT code and BoltzTraP2 26.3.1", "known_error": "In our tests on 28 metals, its plasma frequencies missed the measured ones by 13% in the median and were mostly too high, most of all in the magnets Fe and FeSn, at 1.7 and 2.6 times the measured."}, "notes": ["BoltzTraP2 interpolated the bands from 173 irreducible k-points. The sums over the Fermi surface are at 300 K, without spin–orbit coupling. The plasma frequency is Drude's, unscreened. All electrons are taken to have one mean free path λ, which isn't calculated. Correlations that make electrons heavier are left out.", "These are the figures of the magnetic order that is given, and can change much with that order.", "The remaining notes are on the crystal's structure and ground state.", "r²SCAN can give a metal moments that are too large, or that the real one lacks, and can choose the wrong order.", "r²SCAN's large moments on Mn made several metals' volumes over 5% too large in our tests."], "structure": {"cell": {"a": 7.275, "c": 3.857}, "sites": [["Sc", "2a", 0, 0, 0], ["Mn", "8i", 0.1519, 0.5938, 0], ["Si", "4f", 0.2904, 0.2904, 0]], "relaxed_in": "r²SCAN", "starting_structure": "a calculated one from the Alexandria database"}, "values": {"plasma_frequency_eV": 2.06, "rms_fermi_velocity_1e5_m_per_s": 2.0, "resistivity_times_mean_free_path_1e-16_ohm_m2": 25.4, "lowest_plasma_frequency_eV": 1.55, "highest_plasma_frequency_eV": 2.83, "resistivity_times_mean_free_path_along_best_axis_1e-16_ohm_m2": 14.4, "resistivity_times_mean_free_path_along_worst_axis_1e-16_ohm_m2": 41.0}, "ground_state": {"method": "r²SCAN", "program": "dft", "energy_above_hull_meV_per_atom": 34, "magnetic_order": "antiferromagnetic"}, "notes_on_the_results": {"notes": ["The plasma frequency is 1.55 eV in the ab plane and 2.83 along c, with a root mean square of 2.06. On their own k-mesh, these sums have 0.60 states per eV and atom at the Fermi level.", "The resistivity times λ is 41.0 × 10⁻¹⁶ Ω m² in the ab plane and 14.4 along c, with a harmonic mean of 25.4."]}, "run_times": {"this_property": ["r²SCAN single point with band energies, 3 runs (14 atoms, 448 k-points, spin-polarised): from 24 s (bands at 72 k-points) to 28 s (bands at 320 k-points) on 16 vCPUs (AMD EPYC), summing to 80 s.", "BoltzTraP2, band interpolation and Boltzmann transport, 2 runs (14 atoms, 18 bands): 4 s (72 irreducible k-points) and 4 s (173 irreducible k-points) on 4 vCPUs (AMD EPYC).", "Together these used 22 vCPU-minutes."]}}